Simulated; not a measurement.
{"formula": "Nb4VS8", "space_group": "P6_3/mmc", "property": "shifts of the vibrations at Γ with pressure", "method": {"name": "harmonic modes at Γ, from force constants by displacements in r²SCAN, in cells with 2% less and more volume, with the shape and atoms relaxed, in the same magnetic order", "program": "The DFT code, with our own scripts for the modes and their slopes", "known_error": "In our only test on a metal, Sb, the slope was nearly twice the measured one, while in 14 insulators without moments, half of 62 measured slopes, all under 10 cm⁻¹ per GPa, were met within 0.4."}, "notes": ["A Grüneisen parameter is −d ln ν/d ln V, and a slope is that times the frequency over the bulk modulus, both at zero pressure and 0 K.", "In our tests, two codes' Grüneisen parameters differed by up to 0.15 for lines above 170 cm⁻¹, and mostly by up to 0.4 for those from 90 to 150, and none under 90 was compared. For a line near 90 cm⁻¹ that pressure softens fast, they were −5.9 and −4.4.", "In our tests on 20 non-magnetic metals in r²SCAN, 1.5 times the k-points along each axis changed the highest line's Grüneisen parameter by 3% or less in 18, and by 10 and 14% in the other two.", "The magnetic order lowers the symmetry, and so splits some lines. Their means are given.", "The k-points can move a metal's low modes far: in our tests a denser mesh raised one by half in one metal, and made a large imaginary one real in another.", "The remaining notes are on the crystal's structure and ground state.", "Without a U, r²SCAN can turn an insulating sulfide or selenide with moments into a metal, as r²SCAN did GaV₄S₈ in our tests, though most such metals had no gap in HSE06 either.", "r²SCAN can give a metal moments that are too large, or that the real one lacks, and can choose the wrong order."], "caution": "Some of these results are doubtful; see the notes after them.", "values": {"highest_mode_slope_cm-1_per_GPa": 4.2, "highest_mode_gruneisen_parameter": 0.86, "least_gruneisen_parameter_of_modes_from_50_cm-1": 0.3, "modes": [{"frequency_cm-1": 63, "symmetry": "E2g", "allowed_in": "Raman", "gruneisen_parameter": 2.2, "slope_cm-1_per_GPa": 1.6, "kinetic_energy_and_motion": "Nb 63%, S 37%"}, {"frequency_cm-1": 96, "symmetry": "B1g", "allowed_in": "neither Raman nor infrared", "gruneisen_parameter": 2.5, "slope_cm-1_per_GPa": 2.8, "kinetic_energy_and_motion": "Nb 65%, S 35%"}, {"frequency_cm-1": 150, "symmetry": "E1u", "allowed_in": "infrared", "gruneisen_parameter": 0.8, "slope_cm-1_per_GPa": 1.3, "kinetic_energy_and_motion": "Nb 55%, S 25%, V 20%"}, {"frequency_cm-1": 150, "symmetry": "E2g", "allowed_in": "Raman", "gruneisen_parameter": 0.6, "slope_cm-1_per_GPa": 1.1, "kinetic_energy_and_motion": "Nb 62%, S 38%"}, {"frequency_cm-1": 152, "symmetry": "A2g", "allowed_in": "neither Raman nor infrared", "gruneisen_parameter": 0.3, "slope_cm-1_per_GPa": 0.6, "kinetic_energy_and_motion": "Nb 62%, S 38%"}, {"frequency_cm-1": 153, "symmetry": "E1u", "allowed_in": "infrared", "gruneisen_parameter": 0.8, "slope_cm-1_per_GPa": 1.5, "kinetic_energy_and_motion": "Nb 67%, S 29%"}, {"frequency_cm-1": 162, "symmetry": "B1u", "allowed_in": "neither Raman nor infrared", "gruneisen_parameter": 0.6, "slope_cm-1_per_GPa": 1.1, "kinetic_energy_and_motion": "Nb 67%, S 33%"}, {"frequency_cm-1": 169, "symmetry": "E1g", "allowed_in": "Raman", "gruneisen_parameter": 0.6, "slope_cm-1_per_GPa": 1.1, "kinetic_energy_and_motion": "Nb 70%, S 30%"}, {"frequency_cm-1": 173, "symmetry": "E2u", "allowed_in": "neither Raman nor infrared", "gruneisen_parameter": 0.8, "slope_cm-1_per_GPa": 1.6, "kinetic_energy_and_motion": "Nb 52%, S 28%, V 20%"}, {"frequency_cm-1": 174, "symmetry": "E2g", "allowed_in": "Raman", "gruneisen_parameter": 0.96, "slope_cm-1_per_GPa": 2.0, "kinetic_energy_and_motion": "Nb 88%"}, {"frequency_cm-1": 181, "symmetry": "E2u", "allowed_in": "neither Raman nor infrared", "gruneisen_parameter": 1.33, "slope_cm-1_per_GPa": 2.9, "kinetic_energy_and_motion": "V 54%, S 24%, Nb 22%"}, {"frequency_cm-1": 182, "symmetry": "A2u", "allowed_in": "infrared", "gruneisen_parameter": 1.38, "slope_cm-1_per_GPa": 3.0, "kinetic_energy_and_motion": "Nb 67%, S 28%"}, {"frequency_cm-1": 185, "symmetry": "B1g", "allowed_in": "neither Raman nor infrared", "gruneisen_parameter": 1.04, "slope_cm-1_per_GPa": 2.3, "kinetic_energy_and_motion": "Nb 65%, S 35%"}, {"frequency_cm-1": 194, "symmetry": "B2u", "allowed_in": "neither Raman nor infrared", "gruneisen_parameter": 0.77, "slope_cm-1_per_GPa": 1.8, "kinetic_energy_and_motion": "Nb 75%, S 17%"}, {"frequency_cm-1": 196, "symmetry": "A1g", "allowed_in": "Raman", "gruneisen_parameter": 0.63, "slope_cm-1_per_GPa": 1.5, "kinetic_energy_and_motion": "Nb 84%, S 16%"}, {"frequency_cm-1": 225, "symmetry": "E1u", "allowed_in": "infrared", "gruneisen_parameter": 1.52, "slope_cm-1_per_GPa": 4.0, "kinetic_energy_and_motion": "V 59%, Nb 41%"}, {"frequency_cm-1": 247, "symmetry": "B2u", "allowed_in": "neither Raman nor infrared", "gruneisen_parameter": 1.8, "slope_cm-1_per_GPa": 5.2, "kinetic_energy_and_motion": "V 81%"}, {"frequency_cm-1": 258, "symmetry": "A2u", "allowed_in": "infrared", "gruneisen_parameter": 2.16, "slope_cm-1_per_GPa": 6.6, "kinetic_energy_and_motion": "V 70%, S 20%"}, {"frequency_cm-1": 260, "symmetry": "E1g", "allowed_in": "Raman", "gruneisen_parameter": 0.74, "slope_cm-1_per_GPa": 2.3, "kinetic_energy_and_motion": "S 99%"}, {"frequency_cm-1": 269, "symmetry": "E2u", "allowed_in": "neither Raman nor infrared", "gruneisen_parameter": 0.63, "slope_cm-1_per_GPa": 2.0, "kinetic_energy_and_motion": "S 91%"}, {"frequency_cm-1": 274, "symmetry": "B2g", "allowed_in": "neither Raman nor infrared", "gruneisen_parameter": 0.84, "slope_cm-1_per_GPa": 2.7, "kinetic_energy_and_motion": "S 100%"}, {"frequency_cm-1": 288, "symmetry": "A1u", "allowed_in": "neither Raman nor infrared", "gruneisen_parameter": 0.89, "slope_cm-1_per_GPa": 3.0, "kinetic_energy_and_motion": "S 100%"}, {"frequency_cm-1": 295, "symmetry": "E2u", "allowed_in": "neither Raman nor infrared", "gruneisen_parameter": 0.45, "slope_cm-1_per_GPa": 1.6, "kinetic_energy_and_motion": "S 98%; stretches Nb–S"}, {"frequency_cm-1": 296, "symmetry": "E1g", "allowed_in": "Raman", "gruneisen_parameter": 0.52, "slope_cm-1_per_GPa": 1.8, "kinetic_energy_and_motion": "S 95%; stretches Nb–S"}, {"frequency_cm-1": 303, "symmetry": "A2g", "allowed_in": "neither Raman nor infrared", "gruneisen_parameter": 1.13, "slope_cm-1_per_GPa": 4.1, "kinetic_energy_and_motion": "S 62%, Nb 38%; stretches Nb–S"}, {"frequency_cm-1": 308, "symmetry": "B1u", "allowed_in": "neither Raman nor infrared", "gruneisen_parameter": 1.09, "slope_cm-1_per_GPa": 4.0, "kinetic_energy_and_motion": "S 67%, Nb 33%; stretches Nb–S"}, {"frequency_cm-1": 320, "symmetry": "E1g", "allowed_in": "Raman", "gruneisen_parameter": 1.42, "slope_cm-1_per_GPa": 5.4, "kinetic_energy_and_motion": "S 100%"}, {"frequency_cm-1": 326, "symmetry": "E2g", "allowed_in": "Raman", "gruneisen_parameter": 0.68, "slope_cm-1_per_GPa": 2.6, "kinetic_energy_and_motion": "S 65%, Nb 35%; stretches Nb–S"}, {"frequency_cm-1": 328, "symmetry": "B1g", "allowed_in": "neither Raman nor infrared", "gruneisen_parameter": 0.98, "slope_cm-1_per_GPa": 3.8, "kinetic_energy_and_motion": "S 87%; stretches Nb–S"}, {"frequency_cm-1": 328, "symmetry": "E1u", "allowed_in": "infrared", "gruneisen_parameter": 0.76, "slope_cm-1_per_GPa": 3.0, "kinetic_energy_and_motion": "S 65%, Nb 35%; stretches Nb–S"}, {"frequency_cm-1": 330, "symmetry": "A2u", "allowed_in": "infrared", "gruneisen_parameter": 1.12, "slope_cm-1_per_GPa": 4.4, "kinetic_energy_and_motion": "S 80%; stretches Nb–S"}, {"frequency_cm-1": 330, "symmetry": "E2u", "allowed_in": "neither Raman nor infrared", "gruneisen_parameter": 1.59, "slope_cm-1_per_GPa": 6.2, "kinetic_energy_and_motion": "S 84%, V 15%; stretches V–S and Nb–S"}, {"frequency_cm-1": 331, "symmetry": "E1u", "allowed_in": "infrared", "gruneisen_parameter": 0.69, "slope_cm-1_per_GPa": 2.7, "kinetic_energy_and_motion": "S 93%; stretches Nb–S"}, {"frequency_cm-1": 333, "symmetry": "E2g", "allowed_in": "Raman", "gruneisen_parameter": 0.85, "slope_cm-1_per_GPa": 3.4, "kinetic_energy_and_motion": "S 95%; stretches Nb–S"}, {"frequency_cm-1": 343, "symmetry": "B2u", "allowed_in": "neither Raman nor infrared", "gruneisen_parameter": 0.33, "slope_cm-1_per_GPa": 1.4, "kinetic_energy_and_motion": "S 100%; stretches Nb–S"}, {"frequency_cm-1": 348, "symmetry": "E1g", "allowed_in": "Raman", "gruneisen_parameter": 0.94, "slope_cm-1_per_GPa": 3.9, "kinetic_energy_and_motion": "S 76%, Nb 24%; stretches Nb–S"}, {"frequency_cm-1": 350, "symmetry": "A1g", "allowed_in": "Raman", "gruneisen_parameter": 0.47, "slope_cm-1_per_GPa": 1.9, "kinetic_energy_and_motion": "S 99%"}, {"frequency_cm-1": 350, "symmetry": "E2u", "allowed_in": "neither Raman nor infrared", "gruneisen_parameter": 1.18, "slope_cm-1_per_GPa": 4.9, "kinetic_energy_and_motion": "S 75%, Nb 23%; stretches Nb–S"}, {"frequency_cm-1": 358, "symmetry": "E2g", "allowed_in": "Raman", "gruneisen_parameter": 0.44, "slope_cm-1_per_GPa": 1.9, "kinetic_energy_and_motion": "S 67%, Nb 33%; stretches Nb–S"}, {"frequency_cm-1": 362, "symmetry": "E1u", "allowed_in": "infrared", "gruneisen_parameter": 0.45, "slope_cm-1_per_GPa": 1.9, "kinetic_energy_and_motion": "S 64%, Nb 34%; stretches Nb–S"}, {"frequency_cm-1": 367, "symmetry": "A2u", "allowed_in": "infrared", "gruneisen_parameter": 0.91, "slope_cm-1_per_GPa": 4.0, "kinetic_energy_and_motion": "S 70%, Nb 26%; stretches Nb–S"}, {"frequency_cm-1": 372, "symmetry": "B1g", "allowed_in": "neither Raman nor infrared", "gruneisen_parameter": 0.88, "slope_cm-1_per_GPa": 3.9, "kinetic_energy_and_motion": "S 77%, Nb 23%; stretches Nb–S"}, {"frequency_cm-1": 373, "symmetry": "B2u", "allowed_in": "neither Raman nor infrared", "gruneisen_parameter": 1.44, "slope_cm-1_per_GPa": 6.4, "kinetic_energy_and_motion": "S 85%; stretches V–S and Nb–S"}, {"frequency_cm-1": 375, "symmetry": "A1g", "allowed_in": "Raman", "gruneisen_parameter": 1.02, "slope_cm-1_per_GPa": 4.5, "kinetic_energy_and_motion": "S 88%; stretches Nb–S"}, {"frequency_cm-1": 376, "symmetry": "E2g", "allowed_in": "Raman", "gruneisen_parameter": 1.13, "slope_cm-1_per_GPa": 5.0, "kinetic_energy_and_motion": "S 86%; stretches Nb–S"}, {"frequency_cm-1": 382, "symmetry": "E1u", "allowed_in": "infrared", "gruneisen_parameter": 1.35, "slope_cm-1_per_GPa": 6.1, "kinetic_energy_and_motion": "S 85%; stretches Nb–S and V–S"}, {"frequency_cm-1": 389, "symmetry": "A1g", "allowed_in": "Raman", "gruneisen_parameter": 0.67, "slope_cm-1_per_GPa": 3.1, "kinetic_energy_and_motion": "S 97%; stretches Nb–S"}, {"frequency_cm-1": 390, "symmetry": "B2u", "allowed_in": "neither Raman nor infrared", "gruneisen_parameter": 0.51, "slope_cm-1_per_GPa": 2.4, "kinetic_energy_and_motion": "S 88%; stretches Nb–S"}, {"frequency_cm-1": 408, "symmetry": "A2u", "allowed_in": "infrared", "gruneisen_parameter": 0.98, "slope_cm-1_per_GPa": 4.7, "kinetic_energy_and_motion": "S 64%, Nb 32%; stretches Nb–S"}, {"frequency_cm-1": 415, "symmetry": "B1g", "allowed_in": "neither Raman nor infrared", "gruneisen_parameter": 0.86, "slope_cm-1_per_GPa": 4.2, "kinetic_energy_and_motion": "S 66%, Nb 34%; stretches Nb–S"}], "bulk_modulus_GPa": 85, "percent_change_of_axes_for_1_percent_of_volume": {"a": 0.26, "c": 0.49}}, "structure": {"cell": {"a": 6.685, "c": 12.232}, "sites": [["Nb", "2b", 0, 0, 0.25], ["Nb", "6h", 0.4947, 0.9894, 0.25], ["V", "2a", 0, 0, 0], ["S", "4f", "1/3", "2/3", 0.1208], ["S", "12k", 0.1661, 0.3322, 0.6224]], "relaxed_in": "r²SCAN", "starting_structure": "a calculated one from the Materials Project"}, "ground_state": {"method": "r²SCAN", "program": "dft", "energy_above_hull_meV_per_atom": 0, "magnetic_order": "ferromagnetic", "kind_of_order_is_decided_in_this_method": false}, "notes_on_the_results": {"notes": ["If it's really a metal, free electrons largely hide the infrared lines.", "A separate calculation of its harmonic spectrum, by frozen waves, found no imaginary mode at its own wavevectors.", "The remaining notes are on the crystal's structure and ground state.", "The magnetic order is undecided, since the lowest states are too close to rank with confidence."]}, "run_times": {"this_property": ["r²SCAN relaxation in a fixed cell, 6 runs (26 atoms, 180 k-points, spin-polarised): from 51 s (2 steps) to 2.2 min (5 steps) on 16 vCPUs (AMD EPYC), summing to 8.2 min.", "r²SCAN finite-difference Γ-point phonons with their ground state, 3 runs (26 atoms, 180 k-points, spin-polarised): 41 to 53 min each on 16 vCPUs (AMD EPYC), summing to 2.3 h.", "Together these used 38 vCPU-hours."]}}